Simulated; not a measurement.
{"formula": "MgHgSe2", "space_group": "P-4m2", "property": "spin–orbit splittings at the band edges", "method": {"name": "r²SCAN with spin–orbit coupling", "program": "dft", "known_error": "In our tests on 11 semiconductors with no atom heavier than tellurium, r²SCAN's split-off energies were typically 5% under the measured ones (in Carrier and Wei, arXiv:cond-mat/0403409), while its gaps are usually too narrow, and its spin splittings have had only one test against measurement (Sakano et al., arXiv:1205.3005)."}, "notes": ["The bands, and so the gap, were made self-consistent with spin–orbit coupling, with no atom moved.", "Coordinates of k are in the reciprocal axes of the conventional cell.", "The remaining notes are on the crystal's structure and ground state.", "Without spin–orbit coupling, a narrow gap in r²SCAN+rVV10 of a compound of Sb, Te, Hg or Tl can be too wide as well as too narrow."], "structure": {"cell": {"a": 4.298, "c": 5.941}, "sites": [["Mg", "1a", 0, 0, 0], ["Hg", "1c", 0.5, 0.5, 0.5], ["Se", "2g", 0, 0.5, 0.2355]], "relaxed_in": "r²SCAN+rVV10", "starting_structure": "a guess, made by putting other elements into a structure that a learned potential had relaxed, and scaling its cell"}, "values": {"r²SCAN_gap_without_the_coupling_eV": 1.07, "r²SCAN_gap_with_the_coupling_eV": 0.97, "valence_top_at": "near k = (0.01, 0, 0)", "conduction_bottom_at": "Γ", "valence_split_off_energy_eV": 0.32, "valence_spin_splitting_meV": 5, "valence_spin_splitting_coefficient_α_eV_Å": 0.32, "conduction_spin_splitting_meV": 0, "conduction_spin_splitting_coefficient_α_eV_Å": 0.11}, "ground_state": {"method": "r²SCAN+rVV10", "program": "dft", "energy_above_hull_meV_per_atom": 37, "magnetic_order": "none"}, "notes_on_the_results": {"notes": ["Without the coupling, the valence edge at Γ has three levels within 203 meV. With it, the second pair of levels there lies 81 meV lower than the first, and the third 409 meV lower. That fits one threefold level which the crystal field has split, with a split-off energy of 317 meV, though the levels' orbitals weren't examined.", "Without the coupling, the conduction edge isn't a threefold level that lies clear of the other bands, so it gets no split-off energy.", "Spins at the valence edge: the band's two branches lie 4.9 meV apart. The edge lies 0.008 Å⁻¹ from Γ, where time reversal makes them meet, and 1.2 meV higher than the band there. Near Γ they part by 2αk, with a linear coefficient α of 0.32 eV Å across [0 0 1] and next to nothing along it. The two branches carry next to no spin.", "Spins at the conduction edge: the band's two branches lie within 1 meV of each other. Near Γ they part by 2αk, with a linear coefficient α of 0.11 eV Å across [0 0 1] and next to nothing along it. The spins turn the opposite way to k as k goes round the point, in Dresselhaus's pattern. Their component along any one axis makes up at most 50% of their squared length, with each direction of k weighted by its splitting squared. Rashba's pattern makes up 0% of the spins' squared length, with the same weights."]}, "run_times": {"this_property": ["r²SCAN single point, 2 runs (4 atoms): 6 s (96 k-points) and 11 s (360 k-points) on 4 vCPUs (AMD EPYC).", "r²SCAN single point with band energies, 2 runs (4 atoms, 96 k-points): 6 s (bands at 3 k-points) and 12 s (bands at 78 k-points) on 4 vCPUs (AMD EPYC).", "r²SCAN+SOC single point with band energies (4 atoms, 96 k-points, with a search for the band edges over many further k-points): 10 s on 16 vCPUs (AMD EPYC).", "Together these used 5.0 vCPU-minutes."]}}